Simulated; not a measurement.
{"formula": "BiVO3", "space_group": "P2_1/c", "property": "dielectric response", "method": {"name": "r²SCAN+U (U = 1 eV on V) finite displacements for the vibrations and the Born charges, by forces and Berry phases, and HSE06 perturbation theory for the electronic permittivity, at 0 K, in its magnetic order", "program": "dft", "known_error": "In our tests of this method on magnetic insulators in which HSE06 gave a value, most of them with a U, the electronic permittivity was typically 5% from the measured one (12 crystals, whose mean errors reached 10%), and the static one typically 7% (15, many measured at room temperature, whose mean errors reached 21%)."}, "notes": ["Perturbation theory here doesn't take r²SCAN with spin, so the electronic permittivity is HSE06's, on the same structure.", "The indices and the reflectance, at normal incidence, hold well below the gap and above the vibrations, and the polarisability is by Clausius and Mossotti's relation. A single permittivity is a mean over directions, and the single index and the reflectance follow from the mean electronic permittivity. The principal indices are listed lowest first, and the birefringence is their spread.", "Tensors have x along a and y in the plane of a and b, and a Born tensor is that of the atom at its site's listed position, with a row for each direction of the field. An element's sites are numbered in the structure's order.", "The listed frequencies are harmonic, at Γ and transverse, with each degenerate set given once. Stability away from Γ wasn't calculated.", "The values leave out spin–orbit coupling.", "The remaining notes are on the crystal's structure and ground state.", "In our tests on oxides, the gap in r²SCAN with a U missed measured ones by 0.5 eV on average, and was about as often too wide as too narrow.", "r²SCAN+U can choose the wrong magnetic order, or give one to a crystal that really has none.", "With a U, an order of the d orbitals can distort a crystal far more than it really does."], "caution": "Some of these results are doubtful; see the notes after them.", "structure": {"cell": {"a": 5.436, "b": 5.613, "c": 9.547, "beta": 124.39}, "sites": [["Bi", "4e", 0.2383, 0.0453, 0.7451], ["V", "2a", 0, 0, 0], ["V", "2d", 0.5, 0, 0.5], ["O", "4e", 0.1417, 0.2005, 0.4566], ["O", "4e", 0.2569, 0.7025, 0.4539], ["O", "4e", 0.3513, 0.0267, 0.2553]], "relaxed_in": "r²SCAN+U (U = 1 eV on V)", "starting_structure": "a calculated one from the Materials Project"}, "values": {"static_permittivity": null, "electronic_permittivity": 6.48, "ionic_permittivity": null, "refractive_index": 2.55, "principal_refractive_indices": [2.509, 2.562, 2.567], "birefringence": 0.058, "reflectance_below_the_gap": 0.19, "electronic_polarisability_Å3_per_formula_unit": 9.27, "static_permittivity_tensor": null, "electronic_permittivity_tensor": [[6.54, 0, -0.11], [0, 6.56, 0], [-0.11, 0, 6.35]], "born_charges_e": [{"site": "Bi", "mean": 5.06, "tensor": [[5.07, 0.56, -0.05], [0.25, 5.01, -0.01], [-0.03, 0.06, 5.11]]}, {"site": "V1", "mean": 3.78, "tensor": [[4.03, 0.22, -0.09], [0.37, 4.46, 0], [-0.63, -0.13, 2.85]]}, {"site": "V2", "mean": 3.7, "tensor": [[3.36, 0.76, -0.35], [1.44, 3.74, -0.02], [-0.01, 0.2, 4.0]]}, {"site": "O1", "mean": -2.93, "tensor": [[-2.72, 0.23, 0.35], [0.04, -3.32, -0.31], [0.17, -0.35, -2.76]]}, {"site": "O2", "mean": -3.07, "tensor": [[-3.09, -0.27, -0.18], [-0.46, -3.34, -0.36], [0.05, -0.24, -2.77]]}, {"site": "O3", "mean": -2.8, "tensor": [[-2.95, 0.48, 0.09], [0.58, -2.44, 0.03], [0.13, 0.14, -3.01]]}], "infrared_active_frequencies_cm-1": [44, 61, 84, 86, 116, 116, 148, 182, 225, 226, 240, 253, 262, 286, 292, 303, 317, 321, 335, 337, 348, 349, 377, 385, 399, 437, 448, 468, 477, 485, 493, 509, 516], "permittivity_that_each_adds": null, "other_optical_frequencies_cm-1": [54, 68, 73, 97, 102, 129, 192, 209, 237, 261, 281, 316, 318, 341, 350, 376, 395, 472, 476, 482, 511, 591, 607, 624], "highest_polar_longitudinal_frequency_cm-1": 652}, "ground_state": {"method": "r²SCAN+U", "program": "dft", "energy_above_hull_meV_per_atom": 57, "magnetic_order": "antiferromagnetic"}, "notes_on_the_results": {"notes": ["The static permittivity is too unsure to count as a result. It rests on a polar vibration so soft, at 44 cm⁻¹, that a small error in the forces would change it by more than a fifth. As calculated, the static permittivity would be 58.3 along b, and from 48.8 to 278 in the plane of a and c, with a mean of 128. The polar vibrations' mean frequency, weighted by what each adds and taken over inverse squares, is only roughly 51 cm⁻¹.", "The lowest optical vibration's kinetic energy is 52% O, 33% Bi and 15% V, and the highest one's 100% O.", "Where the gap without exact exchange is narrow or closed, as it is here, HSE06's electronic permittivity can be far off.", "The structure's symmetry forbids piezoelectricity.", "For comparison, the crystal was relaxed again and calculated wholly in PBEsol, with a U of 2.4 eV on V. Its volume there is 1.1% smaller. That gives a mean electronic permittivity of 8.55 and a static one of 67.0, with the lowest vibration at 59 cm⁻¹. That relaxation, and any run in PBEsol with phonons or Berry phases, count in this record's times, but not in its values.", "The remaining notes are on the crystal's structure and ground state.", "The crystal's relaxation began in space group Pnma with 20 atoms in the primitive cell, and didn't keep that symmetry.", "Another structure of this formula, one built by analogy with a form of BiCrO₃, in space group C2/c, lies 9 meV per atom below the crystal."]}, "run_times": {"this_property": ["r²SCAN+U finite-difference Γ-point phonons with their ground state, 2 runs (20 atoms, spin-polarised): 48 min (96 k-points) and 2.7 h (378 k-points) on 16 vCPUs (AMD EPYC).", "r²SCAN+U single point with Berry-phase polarisation, 31 runs (20 atoms, 245 k-points, spin-polarised): 3.0 to 5.5 min each on 16 vCPUs (AMD EPYC), summing to 2.2 h.", "HSE06 single point (20 atoms, 36 k-points, spin-polarised): 14 min on 16 vCPUs (AMD EPYC).", "HSE06 DFPT permittivity and Born charges with their ground state (20 atoms, 36 k-points, spin-polarised): 47 min on 32 vCPUs (AMD EPYC).", "PBEsol+U single point, 4 runs (20 atoms, spin-polarised): from 8 s (24 k-points, light settings) to 21 s (36 k-points) on 4 vCPUs (AMD EPYC), summing to 59 s.", "PBEsol+U search for the lowest filling of the orbitals, 2 runs (20 atoms, 12 k-points, spin-polarised, light settings): 7 to 34 s each on 4 vCPUs (AMD EPYC).", "PBEsol+U relaxation, 2 runs (20 atoms, spin-polarised): 1.9 min (36 k-points, 13 steps) and 2.4 min (168 k-points, 2 steps) on 16 vCPUs.", "PBEsol+U single point with band energies, 2 runs (20 atoms, 168 k-points, spin-polarised): 65 s (bands at 141 k-points) and 81 s (bands at 144 k-points) on 16 vCPUs.", "PBEsol+U DFPT Γ-point phonons, permittivity and Born charges with their ground state (20 atoms, 96 k-points, 384-point k-mesh for the field's response in a reduced basis, spin-polarised): 35 min on 32 vCPUs (AMD EPYC).", "Together these used 142 vCPU-hours."]}}